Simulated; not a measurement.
{"formula": "Au(SeO3)Cl", "space_group": "P-1", "property": "point defect", "of": {"defect": "Cl on O's site", "site": ["O", "2i", 0.3447, 0.6468, 0.0502]}, "method": {"name": "HSE06 supercell at one k-point, with the atoms held where r²SCAN+rVV10 left them after a search in PBEsol, and corrected for its size", "program": "VASP 6.6.1, with our DFT code for the band gap and the permittivities, and pydefect 0.10.1 for the correction"}, "notes": ["VASP then ran HSE06 on three of the defect's structures and on the perfect cell, with the atoms held. Those are the states that were stable in r²SCAN or might become so, and the hybrid hasn't tested any other charge. The valence-band top is the perfect cell's highest level, moved by r²SCAN's step from its k-point to the true top, and the gap of 2.8 eV is HSE06's by our DFT code. These values leave out spin–orbit coupling, which hardly changes the ground state's gap.", "Only the nearest neighbours are listed, so longer bonds may be left out.", "The remaining notes are on the crystal's structure and ground state.", "In our tests on compounds of Rh, Ir, Pd, Pt or Au with oxygen or a halogen, the gap in r²SCAN+rVV10 was typically 30 to 50% narrower than HSE06's, which may itself be too wide."], "caution": "Some of these results are doubtful; see the notes after them.", "structure": {"cell": {"a": 4.171, "b": 9.725, "c": 10.543, "alpha": 80.25, "beta": 87.65, "gamma": 86.92}, "sites": [["Au", "1a", 0, 0, 0], ["Au", "1b", 0, 0, 0.5], ["Au", "2i", 0.003, 0.5801, 0.1864], ["Se", "2i", 0.2212, 0.7134, 0.8982], ["Se", "2i", 0.3072, 0.1337, 0.7263], ["Cl", "2i", 0.2719, 0.1992, 0.432], ["Cl", "2i", 0.357, 0.497, 0.654], ["O", "2i", 0.0288, 0.7628, 0.2457], ["O", "2i", 0.0864, 0.0043, 0.6831], ["O", "2i", 0.0695, 0.3982, 0.1261], ["O", "2i", 0.0886, 0.1706, 0.0699], ["O", "2i", 0.3447, 0.6468, 0.0502], ["O", "2i", 0.3766, 0.0459, 0.8788]], "relaxed_in": "r²SCAN+rVV10", "starting_structure": "a measured one from the Crystallography Open Database"}, "values": {"host_band_gap_eV": 2.75, "stable_charges": [1, 0], "further_charges_may_be_stable": true, "transition_levels": [{"charges": "+1/0", "above_valence_band_eV": 2.01, "below_conduction_band_eV": 0.75}]}, "ground_state": {"method": "r²SCAN+rVV10", "program": "our DFT code", "energy_above_hull_meV_per_atom": 0, "magnetic_order": "none"}, "notes_on_the_results": {"notes": ["Charges from +1 to −1 were calculated, in a supercell of 72 atoms whose images lie 10.8 Å apart. There, at one mean-value k-point, away from Γ, VASP relaxed 14 defect structures with PBEsol, and then, with r²SCAN+rVV10, the best at each charge that the defect held. A relaxation stops, often at its first step in the second functional, once it is predicted to gain under 4 meV more in the first or 8 meV in the second, and that gain is counted. One that runs out of steps may have up to 50 meV left. The size correction (after Kumagai and Oba) uses a static permittivity of 4.0 to 8.3 by axis. Of three sites it is on the one that is lowest at a charge of +1, by 0.21 and 0.41 eV in PBEsol. Its other charges were started only there, and on another site its levels may differ. Of the six sites that O has, only three were calculated.", "As the Fermi level rises through the gap, the defect's charge goes from +1 to 0. (+1/0) lies 2.01 eV above the valence-band top and 0.75 eV below the conduction-band bottom. No negative state was found to be stable in the gap (though the crossing (0/−1) lies only 0.12 eV inside the conduction band).", "Counting from the valence-band top, the study from r²SCAN+rVV10's energies, in the same gap, has (+1/0) at 1.91 eV. Not all of that study's levels are settled.", "At a charge of +1, it has 1 Au at 2.34 Å and 1 Se at 2.45 Å, where O had 1 Se at 1.71 Å and 1 Au at 2.03 Å, and lies 0.3 Å off the site, and one Se atom has moved 0.8 Å away from the defect's site. At a charge of 0, with one unpaired electron and 43% of the atoms' spin on one Se, it has 1 Au at 2.29 Å and 1 Se at 2.73 Å, where O had 1 Se at 1.71 Å and 1 Au at 2.03 Å, and lies 0.3 Å off the site, and one Se atom has moved 0.9 Å away from the defect's site.", "At a charge of 0, HSE06 leaves a force of 0.8 eV/Å, net of any in the perfect cell, on an atom, so that state might gain up to some tenths of an eV by relaxing.", "At a charge of −1 the extra electrons spread widely from each of the search's usual starting structures that settled in PBEsol, whose conduction band lies too low. So four distorted starting structures were relaxed again at a k-point where that band lies 0.21 eV higher. The lowest structure that kept those electrons localised gave no such state back at the usual k-point, with its atoms held. A DX centre isn't ruled out.", "HSE06 often makes so wide a gap too narrow, by a few tenths of an eV or, in the widest, by over 2 eV, so levels may lie further from one edge or both than is given, and one just inside the true gap may be missed."], "on_the_method": {"known_error": "This sort of defect wasn't checked systematically, but donors' levels deeper than 0.1 eV were 0.3 eV from measured ones on average, and anion vacancies' 0.5 eV."}}, "run_times": {"this_property": ["Our DFT code, r²SCAN single point (24 atoms, 24 k-points): 25 s on 4 vCPUs (AMD EPYC).", "Our DFT code, r²SCAN single point (24 atoms, 96 k-points): 20 s on 16 vCPUs (AMD EPYC).", "Our DFT code, r²SCAN single point with band energies, 3 runs (24 atoms, 24 k-points): from 13 s (bands at 30 k-points) to 21 s (bands at 109 k-points) on 16 vCPUs (AMD EPYC), summing to 54 s.", "Our DFT code, HSE06 single point with band energies (24 atoms, 24 k-points, bands at 1 k-point): 4.6 min on 16 vCPUs (Intel Xeon).", "Our DFT code, r²SCAN single point with band energies (24 atoms, 56 k-points, bands at 4 k-points): 14 s on 16 vCPUs (Intel Xeon).", "Our DFT code, r²SCAN DFPT Γ-point phonons, permittivity and Born charges with their ground state (24 atoms, 40 k-points, further k-points of its own for the field's response): 4.0 min on 16 vCPUs (Intel Xeon).", "pydefect, finite-size charge corrections, 16 runs: 2 to 3 s each on 4 vCPUs, summing to 38 s.", "Its runs, timed or not, include those on the perfect crystal, and the semilocal search for the defect's structures."]}}